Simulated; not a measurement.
{"formula": "Sr5AgGa2", "space_group": "I4/mcm", "property": "optical response and colour of a metal", "method": {"name": "r²SCAN", "program": "dft", "known_error": "In our tests on 21 metals, its reflectance near 633 nm missed the measured one by 4 percentage points in the median, but by 19 to 28 in copper, TiN and AuAl₂, and in an earlier test by 38 in VN."}, "notes": ["The spectrum is that of independent particles, without local fields or spin–orbit coupling. The free electrons' damping isn't calculated, but taken as 0.1 eV. The transitions between bands are smeared by 0.1 eV, and their lifetimes, which would smooth peaks and dips, are left out.", "A reflectance is a flat surface's at normal incidence, and the colour is that of its mirror reflection in daylight. They and ε are means over polarisations. The film is free-standing and has that mean ε, and the sunlight is AM1.5G. The sphere is far smaller than the wavelength, and a value for a range is a mean over photon energy.", "The lowest plasmon is taken as the first energy at which ε₁ rises through zero with an ε₂ under 2, or under 5 if that zero is sharp. The strongest peak of energy loss can lie far higher. Over 8 eV ε₁ often grazes zero, so the plasmon can be many eV wide, and another zero could have counted. Its energy hasn't been tested against measurement."], "structure": {"cell": {"a": 8.306, "c": 16.568}, "sites": [["Sr", "4c", 0, 0, 0], ["Sr", "16l", 0.1738, 0.6738, 0.1422], ["Ag", "4a", 0, 0, 0.25], ["Ga", "8h", 0.3925, 0.8925, 0]], "relaxed_in": "r²SCAN", "starting_structure": "a calculated one from the Alexandria database"}, "values": {"unscreened_plasma_energy_of_free_electrons_eV": 1.96, "least_unscreened_plasma_energy_over_polarisations_eV": 1.87, "polarisation_of_plasmon_and_onset": "none, as they are those of the mean ε", "lowest_plasmon_eV": 9.64, "interband_onset_eV": null, "reflectance_percent": {"450 nm": 59, "550 nm": 63, "633 nm": 57, "650 nm": 57}, "permittivity_at_633_nm": {"ε1": -5.5, "ε2": 14}, "interband_ε2": {"0.5 eV": 63, "0.75 eV": 38, "1 eV": 25, "1.25 eV": 18, "1.5 eV": 15, "2 eV": 13, "3 eV": 2.7, "5 eV": 4.6}, "plasmonic_quality_−ε1/ε2_at_633_nm": 0.4, "colour_CIELAB": {"L*": 83, "a*": -7, "b*": 2, "C*": 7}, "sunlight_absorbed_by_an_opaque_piece_percent": 41, "daylight_through_a_10_nm_film_percent": 37, "width_of_hyperbolic_range_eV": 0.0, "absorption_of_a_small_sphere_in_water_um2_per_um3": {"400 to 700 nm": 46, "700 to 1350 nm": 8.2}, "mean_interband_ε2_from_800_to_2500_nm": 30}, "ground_state": {"method": "r²SCAN", "program": "dft", "energy_above_hull_meV_per_atom": 22, "magnetic_order": "none"}, "notes_on_the_results": {"notes": ["The free electrons' plasma energy is 1.96 eV (2.0 across c and 1.9 along c). The mean ε₁ first rises through zero at 0.26 eV, but with an ε₂ of 101 that is too damped to count as a plasmon. The lowest zero that is sharp, or has little loss, is the plasmon at 9.64 eV.", "Up to 8 eV, the mean ε₂ of the transitions between bands has a local peak of 5.1 at 4.9 eV. It is already over 1 at 0.3 eV, the lowest energy that is looked at, so no onset is given. A clear window, in which it stays under 1 just above the plasmon, is looked for only where the plasmon lies under 5 eV.", "At 633 nm, depending on the polarisation, it reflects 55% across c and 63% along c, a contrast of 9 points by the unrounded values.", "Between 0.5 and 5 eV, a small sphere of it in water absorbs with its most prominent peak at 2.96 eV, where its cross-section for each volume is 95 μm² per μm³ and ε is −3.0 + 3.0i for the polarisation that absorbs most. The sphere's plasmon needs ε₁ near −3.5 and a small ε₂.", "From 3.49 eV to 3.91 eV, ε₁ is negative for one polarisation and positive for another, and that is the widest of several such stretches. But to count as hyperbolic it has to be larger in size than ε₂ in both, and no such range is 0.05 eV wide. Within that stretch it comes nearest at 3.57 eV, where ε is −0.65 + 3.4i across c and 0.47 + 2.5i along c."]}, "run_times": {"this_property": ["r²SCAN single point with independent-particle optics (16 atoms, 147 k-points, 297 bands, k·p interpolation between the k-points): 7.3 min on 4 vCPUs (Intel Xeon)."]}}